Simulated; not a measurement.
{"material": "amorphous Hf₅₆Ta₄₄ oxide", "family": "amorphous high-κ oxides", "design": {"base": "Ta", "second": "Hf", "second_percent": 56, "third": null, "third_percent": 0, "fourth": null, "fourth_percent": 0, "nitrogen": 0}, "nominal_atomic_percent": {"Hf": 17.39, "O": 68.94, "Ta": 13.66}, "method": "One cell of this glass, which learned potentials quenched from the melt and DFT then relaxed. One cell's values scatter about the glass's. Springs kept the hot anions from pairing. So fast a quench leaves more disorder than a real glass has, and the composition may really crystallise or unmix. VASP then calculated the cells in r²SCAN+rVV10 at one k-point, without spin. A cell counts as relaxed if no force is over 0.15 eV/Å. A learned potential proposes how the ions follow a strain or a field, and directions in which it slides are pinned. That can leave one cell's modulus a fifth too high. The moduli are Voigt's averages, an upper bound. Neighbours are counted within 1.32 times the cation's usual distance to its three nearest anions, and their means are over the cations. The mean bond length averages each kind of bond's median. The formation energy is from the elements' crystals and molecules, whose runs had their own cutoff and k-meshes, with no correction. The electrons' responses are plain r²SCAN's. The spectrum is of independent electrons on a finer mesh, with the empty bands raised by HSE06's shift. Tauc's line is fitted where α is 30,000 to 200,000 per cm, and no gap is given where it ends well below the cells' lowest transitions. The index is at 633 nm, from ε∞ in a finite field, with that spectrum's dispersion.", "check_against_measurements": {"summary": "Against measurements on dense films and bulk glasses of oxides and oxynitrides, this method's mean error, and its root-mean-square error in a change, were: density 1% low and 5% (45 cases); Young's modulus 18% low and 21% (29 cases); index 1% high and 3% (34 cases); dielectric constant κ 3% low and 37% (76 cases); Tauc gap 13% low and 23% (31 cases, and 1 with no value). Over amorphous materials of all sorts, they were 1% high and 2% for 50 bond lengths, and 1% high and 13% for 53 coordination numbers. No formation energy or thermal conductivity was compared.", "properties": {"density": {"bar": "met", "least_change_taken_as_resolved": "12%"}, "Young's modulus": {"bar": "missed, with an error in a change of 21% (23% among films), against a bar of 11% and 64% for predicting no change", "least_change_taken_as_resolved": "26%"}, "refractive index": {"bar": "missed, with an error in a change of 4.1% among films, against a bar of 3.5% and 19% for predicting no change", "least_change_taken_as_resolved": "7%"}, "dielectric constant κ": {"bar": "missed, with an error in a change of 37% (45% among films), against a bar of 15% and 90% for predicting no change", "least_change_taken_as_resolved": "57%"}, "Tauc gap": {"bar": "missed, with an error in a change of 23%, against a bar of 9% and 39% for predicting no change", "least_change_taken_as_resolved": "26%"}, "mean bond length": {"bar": "missed, with an error in a change of 2.7% among films, against a bar of 2% and 22% for predicting no change", "least_change_taken_as_resolved": "4%"}, "mean coordination number": {"bar": "missed, with an error in a change of 13% (15% among films), against a bar of 10% and 69% for predicting no change", "least_change_taken_as_resolved": "17%"}}}, "atoms_in_the_cell": {"Hf": 17, "O": 69, "Ta": 14}, "density_g_per_cm3": 8.526, "youngs_modulus_gpa": 92.488, "mean_coordination": 5.968, "mean_bond_length_angstrom": 2.038, "formation_energy_ev_per_atom": -3.384, "static_dielectric_constant": 20.538, "refractive_index": 2.093, "tauc_gap_ev": 5.061, "bulk_modulus_gpa": 82.237, "shear_modulus_gpa": 35.232, "electronic_dielectric_constant": 4.229, "hse06_gap_between_levels_at_gamma_ev": 4.907, "failures": [], "structure_from_the_learned_potential": {"cubic_cell_side_angstrom": 11.03, "positions_angstrom": {"Hf": [[3.558, 10.56, 9.574], [1.736, 4.456, 8.557], [5.821, 7.118, 9.772], [7.919, 10.305, 3.957], [0.364, 10.25, 9.276], [0.849, 7.119, 0.184], [0.676, 2.174, 10.748], [8.855, 0.228, 7.2], [3.669, 2.632, 0.466], [7.129, 6.743, 2.723], [2.892, 7.603, 7.938], [9.653, 2.665, 4.729], [1.685, 4.611, 5.011], [6.987, 2.188, 2.745], [5.597, 9.717, 1.609], [1.16, 7.426, 3.369], [5.776, 9.181, 7.026]], "O": [[10.092, 6.388, 10.577], [5.55, 5.405, 2.844], [3.805, 4.428, 1.406], [7.166, 10.189, 8.118], [0.69, 9.085, 10.892], [0.504, 5.789, 1.847], [10.548, 8.34, 8.659], [4.431, 1.434, 10.08], [2.063, 1.833, 1.354], [7.29, 3.001, 0.847], [8.121, 1.3, 4.444], [1.902, 6.411, 9.522], [2.652, 0.253, 4.838], [6.475, 8.692, 11.018], [5.953, 3.146, 4.146], [0.65, 6.214, 4.792], [0.002, 8.756, 4.518], [3.572, 3.491, 8.05], [9.526, 10.581, 2.831], [4.785, 0.077, 7.945], [9.373, 7.152, 6.704], [6.115, 3.103, 9.299], [11.017, 3.978, 3.769], [7.722, 6.298, 4.509], [9.071, 4.274, 5.959], [8.663, 5.791, 1.899], [10.794, 0.426, 0.129], [2.769, 8.411, 4.032], [4.639, 6.211, 8.285], [10.876, 10.374, 7.134], [6.645, 7.396, 6.854], [10.452, 3.402, 0.761], [5.797, 9.939, 5.146], [2.937, 5.666, 3.405], [5.198, 7.778, 2.282], [4.718, 8.662, 8.845], [7.901, 7.836, 9.205], [6.996, 5.61, 10.505], [7.297, 1.583, 7.503], [4.165, 10.072, 0.305], [0.752, 3.772, 6.57], [1.282, 7.939, 6.769], [1.258, 10.616, 2.392], [9.065, 9.48, 0.376], [7.414, 8.706, 2.848], [8.688, 9.827, 5.793], [9.803, 1.972, 6.732], [1.803, 0.647, 9.64], [6.783, 0.204, 2.405], [3.886, 4.292, 5.28], [8.95, 3.086, 9.31], [4.472, 6.554, 0.008], [8.701, 3.343, 3.053], [2.225, 3.573, 10.384], [0.182, 1.459, 4.114], [2.62, 5.668, 6.927], [8.389, 5.245, 8.184], [4.878, 2.325, 2.121], [6.884, 0.281, 10.365], [2.403, 7.456, 1.5], [0.333, 2.93, 8.881], [2.608, 2.913, 3.715], [6.293, 4.709, 6.606], [3.887, 8.709, 6.401], [9.351, 10.774, 9.107], [2.173, 9.304, 8.775], [10.86, 5.367, 8.238], [10.885, 8.158, 1.95], [4.301, 10.361, 2.978]], "Ta": [[4.44, 4.74, 7.051], [3.938, 6.393, 1.813], [3.794, 9.782, 4.654], [7.756, 5.932, 6.323], [10.688, 8.618, 6.305], [9.552, 6.798, 8.855], [1.784, 1.144, 3.359], [6.097, 1.135, 8.843], [10.107, 4.573, 2.153], [7.491, 3.841, 10.263], [10.682, 10.007, 1.503], [9.897, 3.729, 7.713], [7.91, 9.672, 10.028], [4.398, 3.857, 3.366]]}}, "structure_relaxed_by_dft": {"cubic_cell_side_angstrom": 10.912, "positions_angstrom": {"Hf": [[3.501, 10.47, 9.413], [1.734, 4.506, 8.465], [5.654, 7.097, 9.81], [8.255, 9.902, 3.933], [0.277, 10.198, 8.943], [0.743, 7.119, 0.144], [0.906, 2.131, 10.619], [8.571, 0.237, 6.948], [3.851, 2.801, 0.395], [7.084, 6.55, 2.551], [2.894, 7.59, 7.831], [10.024, 2.413, 4.869], [1.576, 4.942, 5.061], [7.199, 2.006, 2.598], [5.38, 9.678, 1.72], [0.898, 7.481, 3.266], [5.996, 8.92, 6.751]], "O": [[9.835, 6.421, 10.471], [5.412, 5.452, 2.968], [3.644, 4.422, 1.714], [6.872, 10.265, 8.043], [0.528, 9.038, 10.573], [0.388, 5.812, 1.866], [10.337, 8.19, 8.359], [4.317, 1.43, 9.945], [2.357, 1.773, 1.214], [7.612, 3.002, 0.873], [8.568, 0.866, 4.904], [1.846, 6.438, 9.399], [2.672, 0.183, 5.072], [6.324, 8.636, 0.131], [6.206, 2.913, 4.089], [0.287, 6.452, 4.891], [10.177, 8.816, 4.369], [3.521, 3.463, 7.812], [9.419, 10.855, 2.571], [4.595, 0.231, 7.777], [9.135, 6.856, 6.628], [5.975, 3.165, 9.466], [0.214, 3.974, 3.837], [7.679, 5.954, 4.325], [9.013, 4.066, 5.963], [8.579, 5.451, 1.886], [10.624, 0.528, 10.82], [2.403, 8.564, 3.966], [4.558, 6.09, 8.313], [10.544, 10.154, 6.841], [6.441, 7.005, 6.557], [10.589, 3.306, 0.818], [5.693, 9.755, 4.943], [2.492, 5.988, 3.504], [4.943, 7.861, 2.533], [4.675, 8.606, 8.715], [7.608, 7.848, 8.975], [6.919, 5.679, 10.615], [7.218, 1.757, 7.445], [4.064, 9.99, 0.317], [0.731, 3.772, 6.486], [1.327, 8.015, 6.554], [1.271, 10.502, 2.159], [8.851, 9.458, 0.354], [7.517, 8.414, 2.838], [8.066, 9.373, 5.97], [9.911, 1.848, 6.896], [1.753, 0.662, 9.36], [6.784, 0.051, 2.593], [3.844, 4.437, 5.089], [8.892, 2.96, 9.33], [4.367, 6.49, 0.219], [8.934, 2.958, 3.2], [2.38, 3.686, 10.241], [0.594, 1.389, 4.024], [2.551, 5.719, 6.831], [8.162, 5.067, 8.237], [5.274, 2.468, 1.847], [6.722, 0.392, 10.297], [2.258, 7.494, 1.455], [0.427, 2.994, 8.866], [3.105, 2.541, 3.6], [6.222, 4.352, 6.527], [3.991, 8.441, 6.263], [9.14, 10.583, 8.903], [2.11, 9.243, 8.586], [10.669, 5.328, 8.206], [10.629, 8.202, 1.803], [3.949, 10.586, 2.961]], "Ta": [[4.432, 4.748, 6.923], [3.735, 6.408, 2.007], [3.719, 9.625, 4.699], [7.675, 5.585, 6.121], [10.48, 8.305, 6.193], [9.255, 6.71, 8.745], [2.203, 0.884, 3.236], [5.944, 1.195, 8.694], [10.094, 4.37, 2.222], [7.492, 3.914, 10.191], [10.529, 10.075, 1.296], [9.788, 3.611, 7.752], [7.686, 9.674, 9.91], [4.636, 3.667, 3.401]]}}, "run_times": ["melt and quench on the learned potential PET-MAD-S 1.6, 5 runs (100 to 103 atoms): 4,018 to 9,391 s each on 4 vCPUs (AMD EPYC, Intel Xeon).", "r²SCAN+rVV10 relaxation in VASP, 6 runs (100 to 103 atoms): 457 to 1,169 s each on 16 vCPUs (AMD EPYC, Intel Xeon).", "r²SCAN response to a field in VASP, 4 runs (100 to 103 atoms): 1,291 to 4,240 s each on 16 vCPUs (AMD EPYC, Intel Xeon).", "r²SCAN+rVV10 force constants in VASP, 4 runs (100 to 103 atoms): 570 to 1,103 s each on 16 vCPUs (AMD EPYC, Intel Xeon).", "r²SCAN+rVV10 elastic constants in VASP, 6 runs (100 to 103 atoms): 937 to 2,119 s each on 16 vCPUs (AMD EPYC, Intel Xeon).", "HSE06 levels in VASP, 4 runs (100 to 103 atoms): 231 to 431 s each on 16 vCPUs (AMD EPYC, Intel Xeon).", "r²SCAN optical spectrum in VASP, 4 runs (100 to 103 atoms): 544 to 1,282 s each on 16 vCPUs (AMD EPYC, Intel Xeon).", "melt and quench on the learned potential PET-MAD-S 1.6 (with VASP's single points, to correct its pressure) (103 atoms): 4,608 s on 4 vCPUs (Intel Xeon)."]}